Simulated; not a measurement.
{"formula": "Sr2ZnCoO2S2", "space_group": "P3m1", "property": "orbital make-up of the electronic states", "method": {"name": "r²SCAN, with Löwdin's projections of the states", "program": "our DFT code", "known_error": "In our tests on 61 crystals, our DFT code and VASP agreed within 0.05 eV on a centre and 1 point on a share nine times in ten, but another choice of orbitals often changes a share by 10 to 60% of itself, and typically moves a centre by 0.1 eV, or by 0.3 for an early metal's d and 0.7 for a metal's p."}, "notes": ["Our DFT code projects the states on free atoms' orbitals, made orthogonal by Löwdin's method, and our own script averages over energy, so counts and shares are approximate.", "A shell's centre is the mean energy of the middle 80% of its filled states, over all its element's atoms, and its marks are the means around their 10% and 90% points. Its count includes its share of the bonds, so a formally empty shell has one too.", "What a shell has below the lowest energy that is counted, as in the 2s bands of N, O and F, is left out, so its count can be short.", "In our tests against measurement (in arXiv:1505.05245 and arXiv:2007.11150), r²SCAN put the d states of Zn and Cd 1.6 to 3.2 eV too high.", "Energies are from the valence-band top, and states are counted down to −12 eV, or −17 for Zn 3d. A shell may have gaps between its marks, so its centre is a mean and needn't be a level. Weight in a distant band can pull a mark far out, and the centre too.", "The shares of the highest filled and the lowest empty state are means over any states that are degenerate with them. Those within 0.3 eV can differ, since a flatter band nearby can outweigh that state.", "The rest of the states lies in shells that aren't named, such as most elements' outer s, or in no orbital, as between the atoms. Most metals' empty p shells aren't projected on, so their neighbours' counts and shares take in part of that weight.", "The empty d shell of Sr is projected on for the shares, and not for the counts.", "The d shell of Sr is wide enough to take in part of the neighbours' states, so its weight in the filled states can be too high.", "The remaining notes are on the crystal's structure and ground state.", "r²SCAN can choose the wrong magnetic order, or give one to a crystal that really has none.", "r²SCAN puts the magnetic metals Cr, Fe and Co too low in energy beside many of their compounds, so this crystal's energy above the hull may be too high."], "caution": "The crystal's structure or ground state is in some doubt; see the notes after the results.", "values": {"filled_shells": {"Zn 3d": {"electrons_per_atom": 10.0, "centre_eV": -6.47, "lower_mark_eV": -6.7, "upper_mark_eV": -5.4}, "Co 3d": {"electrons_per_atom": 7.4, "centre_eV": -2.29, "lower_mark_eV": -4.6, "upper_mark_eV": -0.2}, "O 2p": {"electrons_per_atom": 5.3, "centre_eV": -2.57, "lower_mark_eV": -4.4, "upper_mark_eV": -1.3}, "S 3p": {"electrons_per_atom": 5.2, "centre_eV": -3.09, "lower_mark_eV": -5.1, "upper_mark_eV": -1.3}}, "shares_within_0.3_eV_of_the_valence_band_top_percent": {"Co 3d": 70, "S 3p": 15, "O 2p": 9, "Sr 4d": 2, "the rest": 3}, "shares_within_0.3_eV_of_the_conduction_band_bottom_percent": {"Co 3d": 70, "Sr 4d": 9, "O 2p": 8, "S 3p": 6, "the rest": 8}, "shares_of_the_highest_filled_state_percent": {"Co 3d": 67, "S 3p": 20, "O 2p": 9, "Sr 4d": 2, "the rest": 2}, "shares_of_the_lowest_empty_state_percent": {"Co 3d": 67, "Sr 4d": 10, "O 2p": 9, "S 3p": 4, "the rest": 9}}, "structure": {"cell": {"a": 3.908, "c": 11.4}, "sites": [["Sr", "1a", 0, 0, 0], ["Sr", "1b", "1/3", "2/3", 0.4911], ["Zn", "1c", "2/3", "1/3", 0.7273], ["Co", "1c", "2/3", "1/3", 0.2311], ["O", "1c", "2/3", "1/3", 0.0687], ["O", "1c", "2/3", "1/3", 0.5624], ["S", "1a", 0, 0, 0.2946], ["S", "1b", "1/3", "2/3", 0.8029]], "relaxed_in": "r²SCAN", "starting_structure": "a calculated one from the Open Quantum Materials Database"}, "ground_state": {"method": "r²SCAN", "program": "our DFT code", "energy_above_hull_meV_per_atom": 5, "magnetic_order": "antiferromagnetic"}, "notes_on_the_results": {"notes": ["The remaining notes are on the crystal's structure and ground state.", "A non-collinear magnetic order, of which none was calculated, is likely to be lower.", "Without a U, the gap in r²SCAN of a compound with moments on an open d shell can be several times too narrow."]}, "run_times": {"this_property": ["Our DFT code, r²SCAN single point with density of states, 2 runs (32 atoms, 4×4×4 k-mesh, 8×8×8 k-mesh for the density of states, spin-polarised): 20 min each on 16 vCPUs.", "Of these, the runs added for the analysis of the shells (methods run: r²SCAN) used 5.3 vCPU-hours.", "Of these, the runs added for the analysis of the band edges (methods run: r²SCAN) used 5.3 vCPU-hours.", "A calculation may also rest on runs that weren't added for it."]}}